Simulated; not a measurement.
{"material": "monolayer WSe₂ on TiSe₂", "family": "contacts to monolayer semiconductors", "design": {"channel": "WSe2", "contact": "TiSe2", "face": null}, "system": "monolayer WSe₂ on TiSe₂", "channel": "WSe₂", "contact": "TiSe₂", "contact_structure": "1T", "contact_face": "(0001)", "method": "One unstrained sheet on a slab of the contact, relaxed in r²SCAN+rVV10 by our DFT code, with 0.1 eV of Gaussian smearing, from a structure that the learned potential PET-MAD had chosen and relaxed. The free sheet's HSE06 band edges, with spin–orbit shifts from r²SCAN in VASP, are placed by the electrostatic potential at the sheet's innermost atoms. The values are the cells' weighted mean.", "check_against_measurements": {"summary": "Against published spectra of 18 monolayers on clean conductors (such as those of Bruix et al.), hole barriers were 0.20 eV off (root mean square, and 0.64 at worst), and the change from one channel to another 0.13 eV off, while three monolayer transistors' electron barriers (Xing et al. and Liu et al.) were 0.16 to 0.63 eV under the calculated ones. The change from one contact to another is much less sure: in those spectra it was 0.23 eV off, no better than predicting no change (0.20), and in devices, mostly of thicker flakes that were calculated as one sheet, it was 0.34 eV off against 0.42, a gain that rests on one laboratory's series, with only 5 of 14 large calculated changes measured at half their size or more. One more measured contact gave no result, as its relaxation didn't settle. A later comparison, with one spectrum each of MoSSe, WSSe, PtTe₂, phosphorene, arsenene and PbI₂ (such as that of Sakano et al.), was worse: their hole barriers were 0.38 eV off (0.73 for phosphorene), and a change of channel 0.41 eV, against 0.73 for predicting none. Beyond those, only the dichalcogenides of Mo and W, PtSe₂, InSe and GaSe were compared. The other properties, the metallic compounds and most of the other contacts weren't.", "properties": {"electron barrier": {"bar": "missed, with an error of 0.23 eV in a change of contact in spectra, against 0.20 for predicting no change, though it met the bar in devices and, over all the spectra, for a change of channel", "least_change_taken_as_resolved": "0.45 eV"}, "hole barrier": {"bar": "missed, with an error of 0.23 eV in a change of contact in spectra, against 0.20 for predicting no change, though it met the bar in devices and, over all the spectra, for a change of channel", "least_change_taken_as_resolved": "0.45 eV"}}, "failed": {"a barrier's change between two contacts, against spectra": "an error in a change of 0.23 eV, against a bar of 0.40 and 0.20 for predicting no change, though it beat that against devices"}}, "limits": "This is an ideal, clean and static contact to an undoped sheet, unlike a metal that is evaporated straight onto one. The free sheet's edges are moved rigidly, which leaves out the contact's screening of the gap and the mixing of their states. Barriers read from transistors can be far lower. Only pure Fe, Co and Ni have spin, and no charge density wave is looked for, though a contact's free top layer can relax into one. The sheet can shift one thin slab's work function by up to about 0.3 eV.", "definitions": "The electron barrier is the sheet's conduction edge less the Fermi level, and the hole barrier the Fermi level less its valence edge. The spacing is between the two facing planes of atoms. The work of separation parts the two without letting either relax.", "free_sheet": {"structure": "2H", "lattice_A": [3.299, 3.299], "ionisation_energy_eV": 5.229, "electron_affinity_eV": 3.48}, "values": {"electron_barrier_eV": 1.783, "hole_barrier_eV": -0.034, "work_function_of_slab_underside_eV": 5.517, "vacuum_level_change_on_adding_sheet_eV": -0.245, "rigid_work_of_separation_J_per_m2": 0.285, "spacing_between_outer_planes_A": 3.457}, "cells": [{"contact_thickness": "2 layers", "contact_strains": [0.0142, 0.0142], "area_A2": 179.06, "weight": 0.688, "values": {"electron_barrier_eV": 1.806, "hole_barrier_eV": -0.057, "work_function_of_slab_underside_eV": 5.566, "vacuum_level_change_on_adding_sheet_eV": -0.271, "rigid_work_of_separation_J_per_m2": 0.28, "spacing_between_outer_planes_A": 3.463}, "largest_force_eV_per_A": 0.015, "structure_from_learned_potential": {"cell_A": [[-1.649, -14.284, 0.0], [11.546, -8.57, 0.0], [0.0, 0.0, 29.912]], "symbols": ["W", "Se", "Se", "W", "Se", "Se", "W", "Se", "Se", "W", "Se", "Se", "W", "Se", "Se", "W", "Se", "Se", "W", "Se", "Se", "W", "Se", "Se", "W", "Se", "Se", "W", "Se", "Se", "W", "Se", "Se", "W", "Se", "Se", "W", "Se", "Se", "W", "Se", "Se", "W", "Se", "Se", "W", "Se", "Se", "W", "Se", "Se", "W", "Se", "Se", "W", "Se", "Se", "Se", "Se", "Se", "Se", "Se", "Se", "Se", "Se", "Se", "Se", "Se", "Se", "Se", "Se", "Se", "Se", "Ti", "Ti", "Ti", "Ti", "Ti", "Ti", "Ti", "Ti", "Ti", "Ti", "Ti", "Ti", "Ti", "Ti", "Ti", "Ti", "Se", "Se", "Se", "Se", "Se", "Se", "Se", "Se", "Se", "Se", "Se", "Se", "Se", "Se", "Se", "Se", "Se", "Se", "Se", "Se", "Se", "Se", "Se", "Se", "Se", "Se", "Se", "Se", "Se", "Se", "Se", "Se", "Ti", "Ti", "Ti", "Ti", "Ti", "Ti", "Ti", "Ti", "Ti", "Ti", "Ti", "Ti", "Ti", "Ti", "Ti", "Ti", "Se", "Se", "Se", "Se", "Se", "Se", "Se", "Se", "Se", "Se", "Se", "Se", "Se", "Se", "Se", "Se"], "positions_A": [[4.12, -29.064, 21.246], [4.122, -27.16, 22.91], [4.124, -27.163, 19.577], [2.475, -26.204, 21.246], [2.472, -24.302, 22.912], [2.472, -24.299, 19.576], [0.822, -23.352, 21.246], [0.825, -21.446, 22.911], [0.824, -21.451, 19.58], [9.068, -31.924, 21.249], [9.07, -30.016, 22.912], [9.071, -30.016, 19.596], [7.417, -29.06, 21.25], [7.42, -27.157, 22.911], [7.427, -27.158, 19.581], [5.769, -26.209, 21.245], [5.769, -24.304, 22.91], [5.766, -24.303, 19.584], [4.118, -23.348, 21.247], [4.122, -21.443, 22.91], [4.127, -21.44, 19.584], [2.47, -20.491, 21.245], [2.471, -18.589, 22.91], [2.471, -18.588, 19.576], [0.822, -17.636, 21.246], [0.82, -15.73, 22.91], [0.82, -15.726, 19.585], [10.722, -29.063, 21.25], [10.721, -27.158, 22.912], [10.724, -27.161, 19.58], [9.071, -26.206, 21.247], [9.069, -24.303, 22.912], [9.069, -24.306, 19.576], [7.42, -23.354, 21.247], [7.423, -21.447, 22.91], [7.426, -21.452, 19.584], [5.774, -20.491, 21.247], [5.772, -18.589, 22.912], [5.777, -18.589, 19.576], [4.121, -17.641, 21.246], [4.121, -15.735, 22.91], [4.12, -15.739, 19.585], [2.472, -14.78, 21.249], [2.475, -12.874, 22.91], [2.482, -12.875, 19.584], [0.823, -11.923, 21.246], [0.823, -10.02, 22.912], [0.822, -10.021, 19.58], [10.714, -23.348, 21.246], [10.719, -21.444, 22.91], [10.724, -21.444, 19.576], [9.071, -20.493, 21.245], [9.068, -18.59, 22.911], [9.067, -18.586, 19.58], [7.418, -17.634, 21.247], [7.418, -15.731, 22.912], [7.421, -15.729, 19.58], [7.424, -17.138, 16.094], [4.539, -14.982, 16.084], [1.638, -12.851, 16.083], [-1.233, -10.71, 16.092], [7.83, -13.566, 16.092], [4.95, -11.422, 16.095], [2.065, -9.276, 16.095], [-0.825, -7.136, 16.068], [8.254, -9.991, 16.084], [5.357, -7.857, 16.083], [2.475, -5.702, 16.093], [-0.416, -3.564, 16.095], [8.654, -6.415, 16.084], [5.771, -4.28, 16.095], [2.894, -2.144, 16.083], [-0.0, 0.009, 16.095], [8.673, -15.494, 14.581], [5.792, -13.348, 14.577], [2.906, -11.208, 14.589], [0.021, -9.069, 14.584], [9.093, -11.926, 14.584], [6.205, -9.78, 14.585], [3.314, -7.638, 14.582], [0.434, -5.491, 14.583], [9.504, -8.351, 14.585], [6.616, -6.21, 14.584], [3.733, -4.067, 14.577], [0.842, -1.924, 14.589], [8.268, -19.062, 14.583], [5.38, -16.925, 14.589], [2.493, -14.779, 14.584], [-0.396, -12.639, 14.576], [6.596, -15.234, 13.081], [3.71, -13.086, 13.082], [0.828, -10.947, 13.081], [9.484, -17.376, 13.081], [7.012, -11.659, 13.08], [4.123, -9.52, 13.083], [1.239, -7.375, 13.081], [9.896, -13.802, 13.081], [7.423, -8.09, 13.082], [4.536, -5.949, 13.08], [1.649, -3.802, 13.082], [10.311, -10.232, 13.084], [6.185, -18.8, 13.083], [3.303, -16.66, 13.082], [0.411, -14.521, 13.081], [9.07, -20.944, 13.08], [7.422, -17.141, 10.01], [4.536, -14.998, 10.01], [1.649, -12.856, 10.01], [-1.237, -10.713, 10.01], [7.835, -13.57, 10.01], [4.948, -11.427, 10.01], [2.062, -9.285, 10.01], [-0.825, -7.142, 10.01], [8.247, -9.999, 10.01], [5.36, -7.856, 10.01], [2.474, -5.714, 10.01], [-0.412, -3.571, 10.01], [8.659, -6.428, 10.01], [5.773, -4.285, 10.01], [2.886, -2.143, 10.01], [0.0, 0.0, 10.01], [8.659, -15.474, 8.502], [5.773, -13.332, 8.502], [2.886, -11.189, 8.502], [0.0, -9.047, 8.502], [9.072, -11.903, 8.502], [6.185, -9.761, 8.502], [3.299, -7.618, 8.502], [0.412, -5.476, 8.502], [9.484, -8.332, 8.502], [6.598, -6.19, 8.502], [3.711, -4.047, 8.502], [0.825, -1.904, 8.502], [8.247, -19.045, 8.502], [5.36, -16.903, 8.502], [2.474, -14.76, 8.502], [-0.412, -12.618, 8.502], [6.598, -15.236, 7.0], [3.711, -13.094, 7.0], [0.825, -10.951, 7.0], [9.484, -17.379, 7.0], [7.01, -11.665, 7.0], [4.124, -9.523, 7.0], [1.237, -7.38, 7.0], [9.896, -13.808, 7.0], [7.422, -8.094, 7.0], [4.536, -5.952, 7.0], [1.649, -3.809, 7.0], [10.309, -10.237, 7.0], [6.185, -18.807, 7.0], [3.299, -16.665, 7.0], [0.412, -14.522, 7.0], [9.072, -20.95, 7.0]]}, "structure_after_dft": {"cell_A": [[-1.649, -14.284, 0.0], [11.546, -8.57, 0.0], [0.0, 0.0, 29.912]], "symbols": ["W", "Se", "Se", "W", "Se", "Se", "W", "Se", "Se", "W", "Se", "Se", "W", "Se", "Se", "W", "Se", "Se", "W", "Se", "Se", "W", "Se", "Se", "W", "Se", "Se", "W", "Se", "Se", "W", "Se", "Se", "W", "Se", "Se", "W", "Se", "Se", "W", "Se", "Se", "W", "Se", "Se", "W", "Se", "Se", "W", "Se", "Se", "W", "Se", "Se", "W", "Se", "Se", "Se", "Se", "Se", "Se", "Se", "Se", "Se", "Se", "Se", "Se", "Se", "Se", "Se", "Se", "Se", "Se", "Ti", "Ti", "Ti", "Ti", "Ti", "Ti", "Ti", "Ti", "Ti", "Ti", "Ti", "Ti", "Ti", "Ti", "Ti", "Ti", "Se", "Se", "Se", "Se", "Se", "Se", "Se", "Se", "Se", "Se", "Se", "Se", "Se", "Se", "Se", "Se", "Se", "Se", "Se", "Se", "Se", "Se", "Se", "Se", "Se", "Se", "Se", "Se", "Se", "Se", "Se", "Se", "Ti", "Ti", "Ti", "Ti", "Ti", "Ti", "Ti", "Ti", "Ti", "Ti", "Ti", "Ti", "Ti", "Ti", "Ti", "Ti", "Se", "Se", "Se", "Se", "Se", "Se", "Se", "Se", "Se", "Se", "Se", "Se", "Se", "Se", "Se", "Se"], "positions_A": [[4.121, -29.065, 21.22], [4.124, -27.16, 22.886], [4.124, -27.162, 19.551], [2.479, -26.204, 21.221], [2.472, -24.3, 22.887], [2.472, -24.298, 19.551], [0.822, -23.352, 21.22], [0.825, -21.448, 22.886], [0.823, -21.45, 19.553], [9.069, -31.924, 21.223], [9.071, -30.016, 22.888], [9.071, -30.016, 19.57], [7.42, -29.06, 21.223], [7.424, -27.156, 22.886], [7.427, -27.157, 19.553], [5.773, -26.209, 21.22], [5.768, -24.304, 22.887], [5.763, -24.301, 19.562], [4.119, -23.346, 21.223], [4.123, -21.441, 22.887], [4.127, -21.438, 19.562], [2.472, -20.492, 21.22], [2.472, -18.589, 22.886], [2.47, -18.588, 19.551], [0.824, -17.634, 21.22], [0.82, -15.729, 22.887], [0.819, -15.723, 19.562], [10.724, -29.064, 21.223], [10.723, -27.158, 22.886], [10.725, -27.16, 19.553], [9.075, -26.207, 21.22], [9.07, -24.304, 22.887], [9.068, -24.305, 19.551], [7.42, -23.355, 21.223], [7.425, -21.448, 22.887], [7.425, -21.453, 19.562], [5.778, -20.491, 21.223], [5.774, -18.588, 22.887], [5.776, -18.589, 19.551], [4.123, -17.642, 21.221], [4.123, -15.736, 22.887], [4.117, -15.739, 19.561], [2.474, -14.779, 21.226], [2.478, -12.873, 22.887], [2.483, -12.875, 19.562], [0.827, -11.924, 21.221], [0.823, -10.02, 22.887], [0.82, -10.021, 19.553], [10.715, -23.346, 21.221], [10.721, -21.443, 22.886], [10.722, -21.442, 19.552], [9.073, -20.492, 21.22], [9.068, -18.588, 22.886], [9.066, -18.585, 19.553], [7.421, -17.632, 21.22], [7.42, -15.729, 22.886], [7.42, -15.726, 19.553], [7.43, -17.147, 16.102], [4.549, -14.987, 16.089], [1.643, -12.854, 16.088], [-1.226, -10.717, 16.096], [7.834, -13.571, 16.095], [4.957, -11.429, 16.099], [2.073, -9.281, 16.103], [-0.818, -7.141, 16.076], [8.263, -10.0, 16.088], [5.361, -7.864, 16.087], [2.483, -5.707, 16.095], [-0.412, -3.568, 16.102], [8.662, -6.419, 16.088], [5.777, -4.285, 16.1], [2.899, -2.154, 16.088], [0.007, 0.002, 16.1], [8.658, -15.472, 14.593], [5.776, -13.33, 14.574], [2.892, -11.187, 14.599], [0.004, -9.052, 14.594], [9.078, -11.907, 14.586], [6.189, -9.762, 14.593], [3.298, -7.618, 14.586], [0.421, -5.474, 14.592], [9.487, -8.332, 14.593], [6.601, -6.19, 14.594], [3.716, -4.048, 14.575], [0.825, -1.903, 14.598], [8.254, -19.042, 14.586], [5.365, -16.907, 14.599], [2.479, -14.76, 14.601], [-0.41, -12.62, 14.576], [6.605, -15.242, 13.088], [3.714, -13.093, 13.09], [0.835, -10.95, 13.088], [9.491, -17.382, 13.089], [7.017, -11.664, 13.085], [4.128, -9.528, 13.09], [1.245, -7.382, 13.089], [9.902, -13.808, 13.089], [7.429, -8.096, 13.091], [4.544, -5.955, 13.086], [1.652, -3.809, 13.088], [10.319, -10.238, 13.09], [6.19, -18.806, 13.09], [3.31, -16.664, 13.09], [0.419, -14.528, 13.09], [9.076, -20.952, 13.086], [7.422, -17.141, 10.03], [4.536, -14.998, 10.03], [1.649, -12.856, 10.03], [-1.237, -10.713, 10.03], [7.835, -13.57, 10.03], [4.948, -11.427, 10.03], [2.062, -9.285, 10.03], [-0.825, -7.142, 10.03], [8.247, -9.999, 10.03], [5.36, -7.856, 10.03], [2.474, -5.714, 10.03], [-0.412, -3.571, 10.03], [8.659, -6.428, 10.03], [5.773, -4.285, 10.03], [2.886, -2.143, 10.03], [0.0, 0.0, 10.03], [8.659, -15.474, 8.532], [5.773, -13.332, 8.532], [2.886, -11.189, 8.532], [0.0, -9.047, 8.532], [9.072, -11.903, 8.532], [6.185, -9.761, 8.532], [3.299, -7.618, 8.532], [0.412, -5.476, 8.532], [9.484, -8.332, 8.532], [6.598, -6.19, 8.532], [3.711, -4.047, 8.532], [0.825, -1.904, 8.532], [8.247, -19.045, 8.532], [5.36, -16.903, 8.532], [2.474, -14.76, 8.532], [-0.412, -12.618, 8.532], [6.598, -15.236, 7.026], [3.711, -13.094, 7.026], [0.825, -10.951, 7.026], [9.484, -17.379, 7.026], [7.01, -11.665, 7.026], [4.124, -9.523, 7.026], [1.237, -7.38, 7.026], [9.896, -13.808, 7.026], [7.422, -8.094, 7.026], [4.536, -5.952, 7.026], [1.649, -3.809, 7.026], [10.309, -10.237, 7.026], [6.185, -18.807, 7.026], [3.299, -16.665, 7.026], [0.412, -14.522, 7.026], [9.072, -20.95, 7.026]]}}, {"contact_thickness": "2 layers", "contact_strains": [-0.0313, -0.0313], "area_A2": 122.51, "weight": 0.312, "values": {"electron_barrier_eV": 1.732, "hole_barrier_eV": 0.018, "work_function_of_slab_underside_eV": 5.408, "vacuum_level_change_on_adding_sheet_eV": -0.187, "rigid_work_of_separation_J_per_m2": 0.295, "spacing_between_outer_planes_A": 3.443}, "largest_force_eV_per_A": 0.026, "structure_from_learned_potential": {"cell_A": [[-3.299, 11.427, 0.0], [-8.247, -8.57, 0.0], [0.0, 0.0, 30.273]], "symbols": ["W", "Se", "Se", "W", "Se", "Se", "W", "Se", "Se", "W", "Se", "Se", "W", "Se", "Se", "W", "Se", "Se", "W", "Se", "Se", "W", "Se", "Se", "W", "Se", "Se", "W", "Se", "Se", "W", "Se", "Se", "W", "Se", "Se", "W", "Se", "Se", "Se", "Se", "Se", "Se", "Se", "Se", "Se", "Se", "Se", "Se", "Se", "Se", "Ti", "Ti", "Ti", "Ti", "Ti", "Ti", "Ti", "Ti", "Ti", "Ti", "Ti", "Ti", "Se", "Se", "Se", "Se", "Se", "Se", "Se", "Se", "Se", "Se", "Se", "Se", "Se", "Se", "Se", "Se", "Se", "Se", "Se", "Se", "Se", "Se", "Se", "Se", "Ti", "Ti", "Ti", "Ti", "Ti", "Ti", "Ti", "Ti", "Ti", "Ti", "Ti", "Ti", "Se", "Se", "Se", "Se", "Se", "Se", "Se", "Se", "Se", "Se", "Se", "Se"], "positions_A": [[-11.794, -1.964, 21.611], [-11.791, -0.058, 23.27], [-11.781, -0.06, 19.945], [-13.441, 0.893, 21.601], [-13.442, 2.796, 23.263], [-13.437, 2.796, 19.931], [-15.092, 3.746, 21.596], [-15.095, 5.648, 23.266], [-15.096, 5.655, 19.936], [-10.137, 0.891, 21.608], [-10.14, 2.796, 23.268], [-10.134, 2.79, 19.936], [-11.791, 3.744, 21.601], [-11.794, 5.646, 23.268], [-11.796, 5.647, 19.938], [-13.446, 6.599, 21.607], [-13.443, 8.505, 23.273], [-13.443, 8.507, 19.952], [-8.492, 3.747, 21.602], [-8.494, 5.65, 23.268], [-8.494, 5.65, 19.934], [-10.145, 6.598, 21.604], [-10.139, 8.503, 23.268], [-10.145, 8.498, 19.939], [-11.791, 9.456, 21.61], [-11.786, 11.364, 23.27], [-11.785, 11.356, 19.943], [-5.198, 3.75, 21.603], [-5.199, 5.653, 23.27], [-5.194, 5.66, 19.94], [-6.847, 6.606, 21.602], [-6.844, 8.51, 23.265], [-6.839, 8.509, 19.934], [-8.494, 9.458, 21.599], [-8.491, 11.362, 23.263], [-8.492, 11.36, 19.93], [-10.139, 12.316, 21.601], [-10.142, 14.221, 23.266], [-10.14, 14.223, 19.935], [-0.004, -0.002, 16.44], [-1.644, 5.722, 16.402], [-2.461, 2.385, 16.43], [-3.299, -0.952, 16.437], [-4.119, -4.282, 16.442], [-4.126, 8.086, 16.415], [-4.934, 4.758, 16.427], [-5.768, 1.435, 16.44], [-6.602, -1.887, 16.428], [-7.418, -5.223, 16.439], [-8.245, 3.811, 16.452], [-9.082, 0.479, 16.422], [-1.911, 0.464, 14.87], [-3.563, 6.175, 14.84], [-4.383, 2.843, 14.864], [-5.21, -0.485, 14.868], [-6.032, -3.819, 14.873], [-2.741, -2.871, 14.863], [-6.861, 5.222, 14.879], [-7.686, 1.895, 14.875], [-8.508, -1.435, 14.844], [-1.081, 3.797, 14.855], [-6.859, -7.153, 14.884], [-2.742, 9.512, 14.855], [-1.378, -1.425, 13.296], [-3.019, 4.279, 13.287], [-3.844, 0.953, 13.299], [-4.673, -2.377, 13.3], [-5.495, -5.714, 13.312], [-5.507, 6.664, 13.295], [-6.322, 3.336, 13.306], [-7.14, 0.013, 13.295], [-7.961, -3.332, 13.291], [-0.54, 1.901, 13.302], [-9.618, 2.391, 13.306], [-2.199, 7.625, 13.281], [0.0, 0.0, 10.133], [-1.649, 5.714, 10.133], [-2.474, 2.381, 10.133], [-3.299, -0.952, 10.133], [-4.124, -4.285, 10.133], [-4.124, 8.094, 10.133], [-4.948, 4.761, 10.133], [-5.773, 1.428, 10.133], [-6.598, -1.904, 10.133], [-7.422, -5.238, 10.133], [-8.247, 3.809, 10.133], [-9.072, 0.476, 10.133], [-1.924, 0.476, 8.565], [-3.574, 6.19, 8.565], [-4.398, 2.857, 8.565], [-5.223, -0.476, 8.565], [-6.048, -3.809, 8.565], [-2.749, -2.857, 8.565], [-6.872, 5.238, 8.565], [-7.697, 1.904, 8.565], [-8.522, -1.428, 8.565], [-1.1, 3.809, 8.565], [-6.872, -7.142, 8.565], [-2.749, 9.523, 8.565], [-1.374, -1.428, 7.0], [-3.024, 4.285, 7.0], [-3.849, 0.952, 7.0], [-4.673, -2.381, 7.0], [-5.498, -5.714, 7.0], [-5.498, 6.666, 7.0], [-6.323, 3.333, 7.0], [-7.147, 0.0, 7.0], [-7.972, -3.333, 7.0], [-0.55, 1.904, 7.0], [-9.621, 2.381, 7.0], [-2.199, 7.618, 7.0]]}, "structure_after_dft": {"cell_A": [[-3.299, 11.427, 0.0], [-8.247, -8.57, 0.0], [0.0, 0.0, 30.273]], "symbols": ["W", "Se", "Se", "W", "Se", "Se", "W", "Se", "Se", "W", "Se", "Se", "W", "Se", "Se", "W", "Se", "Se", "W", "Se", "Se", "W", "Se", "Se", "W", "Se", "Se", "W", "Se", "Se", "W", "Se", "Se", "W", "Se", "Se", "W", "Se", "Se", "Se", "Se", "Se", "Se", "Se", "Se", "Se", "Se", "Se", "Se", "Se", "Se", "Ti", "Ti", "Ti", "Ti", "Ti", "Ti", "Ti", "Ti", "Ti", "Ti", "Ti", "Ti", "Se", "Se", "Se", "Se", "Se", "Se", "Se", "Se", "Se", "Se", "Se", "Se", "Se", "Se", "Se", "Se", "Se", "Se", "Se", "Se", "Se", "Se", "Se", "Se", "Ti", "Ti", "Ti", "Ti", "Ti", "Ti", "Ti", "Ti", "Ti", "Ti", "Ti", "Ti", "Se", "Se", "Se", "Se", "Se", "Se", "Se", "Se", "Se", "Se", "Se", "Se"], "positions_A": [[-11.793, -1.962, 21.545], [-11.79, -0.054, 23.204], [-11.779, -0.059, 19.879], [-13.439, 0.894, 21.532], [-13.441, 2.797, 23.194], [-13.437, 2.796, 19.861], [-15.091, 3.747, 21.526], [-15.096, 5.648, 23.198], [-15.097, 5.658, 19.868], [-10.133, 0.892, 21.54], [-10.138, 2.798, 23.198], [-10.132, 2.791, 19.865], [-11.789, 3.744, 21.53], [-11.793, 5.645, 23.199], [-11.799, 5.648, 19.869], [-13.445, 6.6, 21.54], [-13.442, 8.505, 23.208], [-13.445, 8.508, 19.888], [-8.49, 3.748, 21.53], [-8.493, 5.651, 23.197], [-8.494, 5.652, 19.862], [-10.144, 6.597, 21.534], [-10.137, 8.502, 23.2], [-10.147, 8.498, 19.871], [-11.789, 9.456, 21.544], [-11.783, 11.365, 23.203], [-11.783, 11.356, 19.878], [-5.197, 3.752, 21.534], [-5.2, 5.655, 23.202], [-5.194, 5.664, 19.874], [-6.847, 6.608, 21.532], [-6.843, 8.512, 23.196], [-6.84, 8.511, 19.863], [-8.493, 9.458, 21.529], [-8.489, 11.363, 23.194], [-8.492, 11.361, 19.86], [-10.136, 12.318, 21.532], [-10.141, 14.222, 23.197], [-10.138, 14.224, 19.863], [-0.004, -0.004, 16.435], [-1.639, 5.717, 16.401], [-2.457, 2.378, 16.424], [-3.297, -0.955, 16.43], [-4.116, -4.287, 16.438], [-4.126, 8.084, 16.412], [-4.932, 4.75, 16.423], [-5.764, 1.43, 16.432], [-6.594, -1.89, 16.422], [-7.411, -5.228, 16.435], [-8.244, 3.806, 16.448], [-9.078, 0.479, 16.418], [-1.922, 0.471, 14.859], [-3.572, 6.181, 14.845], [-4.394, 2.849, 14.858], [-5.221, -0.476, 14.857], [-6.046, -3.81, 14.866], [-2.754, -2.863, 14.858], [-6.87, 5.232, 14.874], [-7.698, 1.904, 14.868], [-8.519, -1.425, 14.846], [-1.093, 3.804, 14.853], [-6.87, -7.146, 14.877], [-2.756, 9.519, 14.854], [-1.373, -1.429, 13.293], [-3.014, 4.279, 13.288], [-3.84, 0.952, 13.293], [-4.669, -2.38, 13.296], [-5.491, -5.716, 13.309], [-5.501, 6.66, 13.295], [-6.318, 3.334, 13.303], [-7.14, 0.01, 13.293], [-7.958, -3.333, 13.292], [-0.536, 1.901, 13.299], [-9.616, 2.388, 13.304], [-2.196, 7.622, 13.285], [0.0, 0.0, 10.211], [-1.649, 5.714, 10.211], [-2.474, 2.381, 10.211], [-3.299, -0.952, 10.211], [-4.124, -4.285, 10.211], [-4.124, 8.094, 10.211], [-4.948, 4.761, 10.211], [-5.773, 1.428, 10.211], [-6.598, -1.904, 10.211], [-7.422, -5.238, 10.211], [-8.247, 3.809, 10.211], [-9.072, 0.476, 10.211], [-1.924, 0.476, 8.65], [-3.574, 6.19, 8.65], [-4.398, 2.857, 8.65], [-5.223, -0.476, 8.65], [-6.048, -3.809, 8.65], [-2.749, -2.857, 8.65], [-6.872, 5.238, 8.65], [-7.697, 1.904, 8.65], [-8.522, -1.428, 8.65], [-1.1, 3.809, 8.65], [-6.872, -7.142, 8.65], [-2.749, 9.523, 8.65], [-1.374, -1.428, 7.08], [-3.024, 4.285, 7.08], [-3.849, 0.952, 7.08], [-4.673, -2.381, 7.08], [-5.498, -5.714, 7.08], [-5.498, 6.666, 7.08], [-6.323, 3.333, 7.08], [-7.147, 0.0, 7.08], [-7.972, -3.333, 7.08], [-0.55, 1.904, 7.08], [-9.621, 2.381, 7.08], [-2.199, 7.618, 7.08]]}}], "notes_on_the_results": {"notes": ["in the slab's own method the sheet's valence edge lies at −0.09 eV from the Fermi level, so with 0.1 eV of smearing holes enter that band and hold the Fermi level there; the hole barrier uses HSE06's edge with its spin–orbit shift, which lies at +0.12 eV from that one"]}, "run_times": ["starting structure from the learned potential PET-MAD, 2 runs (111 to 153 atoms): 35 to 54 s each on 16 vCPUs (AMD EPYC, Intel Xeon).", "r²SCAN+rVV10 relaxation in our DFT code, 2 runs (111 to 153 atoms): 870 to 1,404 s each on 60 vCPUs (AMD EPYC).", "r²SCAN+rVV10 single point in our DFT code, 2 runs (111 to 153 atoms): 252 to 349 s each on 60 vCPUs (AMD EPYC).", "r²SCAN+rVV10 single points on the whole and its two parts in our DFT code, 2 runs (111 to 153 atoms): 235 to 322 s each on 60 vCPUs (AMD EPYC)."]}